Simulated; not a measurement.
{"fragment": "H", "formula": "H", "covered_by": "F*, 16 in the cell, or 10.2 a nm²", "face": "IrSi(011)", "about": "Part of a network of reactions for the thermal atomic layer deposition of IrSi on itself. The slab was cut from the crystal at rev-vdW-DF2's lattice (a = 5.556, b = 3.295, c = 6.265 Å), and is 7.4 Å thick, with its lowest 50% of atoms held and Si outermost. In rev-vdW-DF2 it had the lowest surface energy, by only 1 to 3%, of 38 endings of 9 low-index faces that aren't polar, each in its smallest cell, at chemical potentials midway between those of the film's equilibria with its two neighbouring solids. In rev-vdW-DF2's tests of this slab with Cl, CO and an adatom, a finer k-mesh than the energies' moved an energy of adsorption by up to 0.03 eV (1.6%), and more held layers by 0.07 eV (4.1%), where the percentages are of those energies' mean size.", "method": "Plane-wave PAW DFT in our DFT code. rev-vdW-DF2 made the structures and vibrations, from starts that learned potentials proposed, and r²SCAN+rVV10, optB88-vdW and RPBE are single points on those structures. optB88-vdW is close kin to rev-vdW-DF2, so their agreement shows little. RPBE has no dispersion, so it binds large fragments too weakly, to the slab and to each other. A star marks what is adsorbed. Energies are electronic, with no zero-point energy unless they say so. PET-MAD ran with D3 dispersion. The slab is Ir48Si48, with its lowest 48 atoms held, in a cell of 1.57 nm² by 22.5 Å, with a dipole correction. Its k-mesh is 2×2 shifted for structures and 2×2 shifted for energies, which are extrapolated from a Gaussian smearing of 0.2 eV. Each energy had a search for lower electronic states. rev-vdW-DF2's also tested for a magnet, and the other methods have spin only where it found one. In a bond or a structure the slab's atoms are marked (s) and the layer's (l), and z is from the slab's highest atom under the layer alone. Atoms count as bonded within 1.22 times the sum of their covalent radii plus 0.1 Å, and hollows of different stacking aren't told apart. Wavenumbers are with the slab held still, so by the reduced mass the stretch of a bond to one of its atoms is too low, by up to about half where that atom is much the lighter. The layer is held still too, so the stretch of a heavy atom's bond to one of its light atoms can be several times too low. The layer's copies are spectators, and whatever the equation names is added to them. Every structure has that same count, which stay whole on the slab but are arranged anew, and its energy is taken against the layer alone, as its own search arranged it, which needn't be the lowest way. What is added can squeeze the spectators into the rest of a small cell, which can cost more than on a wide face at this coverage. Only a metal atom that is added, bare or in a complex, may bond to spectators, and not if one of its ligands is their like. Any other bond to one counts as another species, and so as another step. Whether such a layer would form, or last at a process's temperature, isn't tested here.", "the_layer_alone_in_rev-vdW-DF2": {"copies_by_their_bonds": {"F to 1 Si": 14, "F to 1 Ir and 1 Si": 2}, "it_rebuilds_the_face": "It moves atoms of the slab by up to about 1.5 Å."}, "known_errors": ["Against 9 binding energies of H, O and small molecules on Ru, Rh and Ir, derived from measurements, the mean absolute error was 0.33 eV (29% of the mean size) in rev-vdW-DF2, 0.49 (43%) in r²SCAN+rVV10, 0.33 (29%) in optB88-vdW and 0.29 (25%) in RPBE. In rev-vdW-DF2, all of them were too strong. RPBE's error is mostly that of NH₃ and two alkanes, which it binds too weakly or not at all. In rev-vdW-DF2, 7 differences between them of over 0.2 eV (0.61 on average) were 25% off, and 100% had the right sign. So rev-vdW-DF2 missed our pass mark (0.2 eV and 25%, with differences under 50% off and 85% right in sign). Trends between faces are barely tested. No measured case had a halogen, a precursor or a large ligand, or was on Mo or a compound.", "That check is of clean faces. Among spectators only two values were checked, water's binding among O on Ru and CO's barrier to burning among O on Rh (with 0.44 of a layer, against the measured 0.5), and the mean absolute error was 0.18 eV (20% of the mean size) in rev-vdW-DF2, 0.33 (37%) in r²SCAN+rVV10, 0.18 (21%) in optB88-vdW and 0.27 (30%) in RPBE. These are too few for a pass.", "A lower arrangement may exist. A fragment that is no step's reactant has seldom had such a start.", "Of 161 random states and tops on covered faces, a search twice as long from another seed found one lower by over 0.1 eV for 29 (18%), by 1.12 eV at most, and only a higher one for 25. It found one for 1 of the 2 that had none.", "In 14 random cases with no spin in the narrower cells, VASP's r²SCAN+rVV10 gave the saddles' heights over their two ends within 0.008 eV of this program's on average (1.0% of their mean size), and 0.04 eV at worst."], "search": "The learned potential PET-MAD relaxed 120 starts, and then 96 changes to the lowest. Some were set aside, as one of the slab's atoms left its site (19 starts); a spectator rose out of contact with the slab (5 starts). Another learned potential relaxed the lowest again. DFT relaxed 4 of the proposed structures.", "reaction": "0.5 H2(g) → H*", "its_energy_eV": {"covered": {"r²SCAN+rVV10": -0.74, "optB88-vdW": -0.47, "RPBE": -0.38, "signs": "agree"}, "clean": {"rev-vdW-DF2": -0.36, "r²SCAN+rVV10": -0.53, "optB88-vdW": -0.29, "RPBE": -0.23}}, "rise_from_the_clean_face_eV": {"r²SCAN+rVV10": -0.21, "optB88-vdW": -0.18, "RPBE": -0.14, "signs": "agree"}, "in_rev-vdW-DF2": {"bonded": "H to 1 Ir", "bonded_on_the_clean_face": "H to 1 Ir", "bonds_to_the_slab_Å": {"H1–Ir(s)": [1.59]}, "bader_charge_e": -0.01, "work_function_eV": {"the_layer_alone": 6.98, "with_it": 6.95}, "wavenumbers_cm-1": "523 625 2159", "to_the_nearest_spectators_Å": ["H1–F(l) 2.52", "H1–F(l) 2.57", "H1–F(l) 2.74"], "structure_Å": "H1 0.00 0.00 -0.24; Ir(s) 0.14 -0.50 -1.75; F(l) -0.76 2.14 0.85; F(l) -1.67 -1.63 0.83; F(l) 2.51 0.08 0.85"}, "notes_on_the_results": {"doubts": ["H*, with the layer, moves an atom of the slab by about 1.88 Å, so it doesn't simply lie on the face as that was cut.", "In rev-vdW-DF2 2 of 4 starts of H* didn't stay as they were. The lowest of those moved an atom of the surface by 2.2 Å, 0.05 eV above the given state."]}, "run_times": ["a search for a fragment's layers with the learned potential PET-MAD (120 atoms): 2,787 s on 16 vCPUs (AMD EPYC).", "anneals by molecular dynamics, and relaxations with a learned potential, and not DFT (112 atoms): 114 s on one shared H100.", "relaxations with a learned potential, and not DFT, 2 runs (112 to 113 atoms): 1 to 2 s each on one shared H100.", "rev-vdW-DF2 relaxation of a slab in our DFT code, 9 runs (112 to 113 atoms): 133 to 471 s each on 16 vCPUs (AMD EPYC, Intel Xeon).", "rev-vdW-DF2 single point on a slab in our DFT code, with a search for lower electronic states, 5 runs (112 to 113 atoms): 33 to 1,337 s each on 16 vCPUs (AMD EPYC, Intel Xeon).", "a search for a fragment's poses with the learned potential PET-MAD (97 atoms): 49 s on 16 vCPUs (AMD EPYC).", "a search for a fragment's poses among spectators with the learned potential PET-MAD (113 atoms): 991 s on 16 vCPUs (AMD EPYC).", "r²SCAN+rVV10 single point on a slab in our DFT code, with a search for lower electronic states, 3 runs (112 to 113 atoms): 165 to 294 s each on 16 vCPUs (AMD EPYC, Intel Xeon).", "optB88-vdW single point on a slab in our DFT code, with a search for lower electronic states, 3 runs (112 to 113 atoms): 49 to 114 s each on 16 vCPUs (AMD EPYC, Intel Xeon).", "RPBE single point on a slab in our DFT code, with a search for lower electronic states, 3 runs (112 to 113 atoms): 31 to 75 s each on 16 vCPUs (AMD EPYC, Intel Xeon).", "rev-vdW-DF2 force constants of an adsorbate by finite differences in our DFT code (113 atoms): 110 s on 16 vCPUs (AMD EPYC)."]}